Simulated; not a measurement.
{"formula": "HfNiRuGa", "space_group": "F-43m", "property": "Mössbauer parameters", "of": {"nucleus": "99Ru"}, "method": {"name": "r²SCAN", "program": "dft", "known_error": "In our tests its isomer shifts missed 11 measured ones by 0.06 mm/s on average, of a range of 1.9."}, "notes": ["The parameters are for atoms at rest. Velocities are for the γ ray of 89.4 keV.", "The hyperfine field rests on the calculated magnetic order, leaves out its orbital and dipolar parts, which can be as large, and isn't given as a value. In our tests on two oxides, with parallel spins, it was 0.9 and 2.9 times the measured one.", "The isomer shift is against Ru metal, from the density at the nucleus by a straight line that is fitted to the measured shifts of 11 sites. Four of those are complex ions, which we calculated in salts of our own choice.", "The values leave out spin–orbit coupling."], "caution": "The crystal's structure or ground state is in some doubt; see the notes after the results.", "values": {"sites": {"Ru": {"isomer_shift_mm_per_s": -0.25, "quadrupole_coupling_mm_per_s": 0, "contact_hyperfine_field_T": null}}}, "structure": {"cell": {"a": 6.153}, "sites": [["Hf", "4a", 0, 0, 0], ["Ni", "4c", 0.25, 0.25, 0.25], ["Ru", "4d", 0.75, 0.75, 0.75], ["Ga", "4b", 0.5, 0.5, 0.5]], "relaxed_in": "r²SCAN", "starting_structure": "a calculated one from the Open Quantum Materials Database"}, "ground_state": {"method": "r²SCAN", "program": "dft", "energy_above_hull_meV_per_atom": 86, "magnetic_order": "ferromagnetic", "kind_of_order_is_decided_in_this_method": false}, "notes_on_the_results": {"notes": ["At Ru the calculation gives a contact hyperfine field of +33.5 T, counted as positive along the crystal's net spin moment.", "By Löwdin's projections, Ru's d orbitals hold 7.54 electrons. These counts move charge from anions to cations, so they compare only between sites with like neighbours, and to about 0.03 electron.", "The remaining notes are on the crystal's structure and ground state.", "The magnetic order is undecided, since the lowest states are too close to rank with confidence. DFT often gives a metal weak moments that the real one lacks, so this one's may not be real."]}, "run_times": {"this_property": ["r²SCAN single point with electric field gradients (4 atoms, 26×26×26 k-mesh, spin-polarised): 75 s on 16 vCPUs (AMD EPYC).", "r²SCAN single point with electric field gradients (4 atoms, 19×19×19 k-mesh, spin-polarised): 1.9 min on 4 vCPUs (Intel Xeon).", "r²SCAN single point (4 atoms, 15×15×15 k-mesh, spin-polarised): 94 s on 4 vCPUs (Intel Xeon).", "Together these used 34 vCPU-minutes."]}}